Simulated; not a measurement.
{"formula": "Ra3Y2Cu2PtO10", "space_group": "C2/m", "property": "relaxed structure and formation energy", "method": {"name": "r²SCAN+U (U = 3 eV on Cu)", "program": "dft", "known_error": "On oxides, oxysalts and halides of mono- and divalent Cu in our tests, each left out of the fit of its elements' energies, it missed measured formation enthalpies by 0.02 eV per atom on average."}, "notes": ["One compound that might be among its lowest competing phases, Ra₁₄Y₇Cu₂₀O₄₂ (structure by analogy, space group P1, with 83 atoms in its primitive cell), went uncalculated, so the energy above the hull may be too low.", "A learned potential took the relaxation's first steps, and DFT finished it. No distortion of lower symmetry was looked for, except any that an order of spins or orbitals brings, so the crystal may be unstable against one.", "The values with spin–orbit coupling rest on a further run, with no atom moved and the spins started along c. All the others leave it out.", "The hull is built from a list of measured and predicted phases of these elements, in the same method. Most of those were relaxed by a learned potential and then loosely by DFT, which in a few left the potential's cell as it was.", "The energies of the metals with a U, and of O₂, F₂ and Cl₂, each have a shift that is fitted to measured formation enthalpies.", "A label such as Ra1 counts that element's sites, in the structure's order.", "Our list of phases has no other structure of this formula, so none was compared.", "Nearly all the compounds of Ra from which the hull is built are copies of like elements' compounds, so a missing competing phase is likelier than usual.", "Radium has no stable isotope, so this crystal is radioactive.", "In our tests on ten oxides and oxychlorides of divalent Cu, the gap in r²SCAN with a U missed measured ones by 0.4 eV on average, and was from 1.0 too narrow to 0.4 too wide.", "r²SCAN+U can choose the wrong magnetic order, or give one to a crystal that really has none.", "Where Cu is beyond divalent, the gap and the moments can be false: r²SCAN with a U gave both to LaCuO₃, whose films are paramagnetic metals (Wang et al., arXiv:2504.07369, 2025)."], "caution": "Some of these results are doubtful; see the notes after them.", "structure": {"cell": {"a": 12.683, "b": 5.928, "c": 7.418, "beta": 105.4}, "sites": [["Ra", "2a", 0, 0, 0], ["Ra", "4i", 0.1524, 0, 0.5373], ["Y", "4i", 0.3106, 0, 0.1251], ["Cu", "4i", 0.4078, 0, 0.795], ["Pt", "2d", 0, 0.5, 0.5], ["O", "4i", 0.336, 0, 0.4496], ["O", "8j", 0.0165, 0.2865, 0.7199], ["O", "8j", 0.1852, 0.2734, 0.1291]], "relaxed_in": "r²SCAN+U (U = 3 eV on Cu)", "before_relaxation": {"source": "a guess, made by putting other elements into another crystal's structure, with its cell estimated from like compounds, by learned potentials and a fit to DFT's volumes", "space_group": "C2/m", "cell": {"a": 12.774, "b": 5.922, "c": 7.492, "beta": 106.08}, "sites": [["Ra", "2a", 0, 0, 0], ["Ra", "4i", 0.1558, 0, 0.5432], ["Y", "4i", 0.3131, 0, 0.1207], ["Cu", "4i", 0.4095, 0, 0.797], ["Pt", "2d", 0, 0.5, 0.5], ["O", "4i", 0.3364, 0, 0.4482], ["O", "8j", 0.0208, 0.2818, 0.7177], ["O", "8j", 0.1848, 0.2666, 0.1278]]}}, "values": {"formation_energy_eV_per_atom": -2.421, "energy_above_hull_meV_per_atom": 0, "band_gap_eV": 1.67, "gap_is_direct": false, "least_direct_gap_eV": 1.74, "density_g_per_cm3": 8.26, "volume_Å3_per_atom": 14.94, "magnetic_order": "antiferromagnetic", "kind_of_order_is_decided_in_this_method": true, "net_moment_μB_per_formula_unit": 0.0, "formation_energy_with_spin_orbit_eV_per_atom": -2.426, "band_gap_with_spin_orbit_eV": 1.59, "dimensions_of_bonding": 3, "is_polar": false, "nearest_neighbours_Å": {"Cu–O": 1.97, "Pt–O": 2.01, "Y–O": 2.28, "Ra–O": 2.58}, "neighbours": {"Ra1": "8 O (4 at 2.73 and 4 at 2.81 Å) [RaO₈ cube]", "Ra2": "9 O (1 at 2.58 and 8 at 2.97 to 3.08 Å) [2 more O at 3.56 Å]", "Y": "7 O at 2.28 to 2.53 Å and 1 Cu at 3.02 Å", "Cu": "5 O (2 at 1.97, 2 at 2.05 and 1 at 2.48 Å), 1 Pt at 2.74 Å and 1 Y at 3.02 Å", "Pt": "6 O (2 at 2.01 and 4 at 2.03 Å) [PtO₆ octahedron, angles 77 to 103°]", "O1": "1 Pt at 2.01 Å, 1 Y at 2.34 Å, 1 Cu at 2.48 Å and 3 Ra (1 at 2.58 and 2 at 2.97 Å)", "O2": "1 Pt at 2.03 Å, 1 Cu at 2.05 Å (Pt–O–Cu 84°), 1 Y at 2.53 Å and 3 Ra (1 at 2.73 and 2 at 2.99 Å)", "O3": "1 Cu at 1.97 Å, 2 Y at 2.28 and 2.33 Å and 2 Ra at 2.81 and 3.08 Å"}, "shortest_distances_of_other_pairs_Å": {"Y–Pt": 3.16, "Ra–Cu": 3.29, "Cu–Cu": 3.31, "Ra–Pt": 3.51, "Y–Y": 3.62, "Ra–Ra": 3.76, "Ra–Y": 3.8}, "lowest_mixture_of_other_formulas": [{"formula": "Ra2Y2CuPtO8", "space_group": "Pnma", "share_of_atoms": 0.389, "formation_energy_eV_per_atom": -2.581, "structure_is_by_analogy": true}, {"formula": "Ra2YCu3O6", "space_group": "P4/mmm", "share_of_atoms": 0.333, "formation_energy_eV_per_atom": -2.121, "structure_is_by_analogy": true}, {"formula": "Ra2YPtO6", "space_group": "Fm-3m", "share_of_atoms": 0.278, "formation_energy_eV_per_atom": -2.525, "structure_is_by_analogy": true}], "energy_above_that_mixture_meV_per_atom": -9}, "notes_on_the_results": {"notes": ["Through its 8 O, Ra1 shares edges with 4 Ra, 6 Y and 4 Cu, and corners with 4 Ra and 4 Pt. Through its 9 O, Ra2 shares faces with 1 Ra, 2 Y, 1 Cu and 2 Pt, edges with 4 Ra, 1 Y and 2 Cu, and corners with 4 Ra, 3 Y, 2 Cu and 1 Pt. Through its 7 O, Y shares faces with 2 Ra and 1 Pt, edges with 4 Ra, 2 Y and 2 Cu, and corners with 3 Ra and 3 Cu. Through its 5 O, Cu shares faces with 1 Ra and 1 Pt, edges with 4 Ra and 2 Y, and corners with 2 Ra and 3 Y. Through its 6 O, Pt shares faces with 4 Ra, 2 Y and 2 Cu, and corners with 6 Ra.", "The formation energy is relative to bcc Ra, hcp Y (ferromagnetic in r²SCAN, unlike the real metal; the moments lower that metal by about 40 meV per Y atom), Cu's fitted energy, fcc Pt and O₂'s fitted energy.", "The relaxed crystal is itself among the listed phases, one built by analogy with a form of Ba₃Y₂Cu₂PtO₁₀.", "Occupations of the d shells' natural orbitals, out of 1 for each spin, with U = 3 eV on Cu: Cu, majority 1.00 × 3, 0.99, 0.98 and minority 1.00 × 3, 0.97, 0.42.", "The electrons with a U may settle in several states, and this is the lowest that a search found in this cell.", "The band gap is indirect, from Γ to a point near k = (0.95, 0.29, −0.22). The least direct gap lies at the zone-boundary point k = (1, 0, 0). Here k is in the reciprocal axes of the conventional cell."]}, "run_times": {"relaxation_and_ground_state": ["The learned potential PET-MAD, first guess at the structure, which DFT may not use (18 atoms): 11 s on 4 vCPUs (Intel Xeon).", "r²SCAN+U single point, 11 runs (18 atoms): from 15 s (30 k-points, light settings) to 76 s (36 k-points, spin-polarised, light settings) on 4 vCPUs (Intel Xeon), summing to 8.5 min.", "r²SCAN+U single point, 12 runs (spin-polarised): from 20 s (36 atoms, 15 k-points, light settings) to 83 s (18 atoms, 162 k-points) on 16 vCPUs, summing to 7.8 min.", "r²SCAN+U search for the lowest filling of the orbitals, 2 runs (18 atoms, 15 k-points, spin-polarised, light settings): 32 to 89 s each on 4 vCPUs (Intel Xeon).", "r²SCAN+U relaxation (18 atoms, 36 k-points, spin-polarised, 11 steps): 2.0 min on 16 vCPUs (Intel Xeon).", "r²SCAN+U single point with band energies, 3 runs (18 atoms, spin-polarised): from 35 s (30 k-points, bands at 13 k-points) to 3.0 min (162 k-points, bands at 107 k-points) on 16 vCPUs (Intel Xeon), summing to 6.2 min.", "r²SCAN+U+SOC single point with band energies (18 atoms, 30 k-points, bands at 13 k-points): 3.8 min on 16 vCPUs (Intel Xeon).", "Together these used 6.0 vCPU-hours."]}}